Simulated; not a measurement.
{"material": "Co₂Si on ZnO(000-1)", "family": "contacts to zinc oxide and gallium oxide", "design": {"semiconductor": "ZnO", "face": "(000-1)", "contact": "Co2Si"}, "method": "Our DFT code. The contact is strained by up to 7% to fit the semiconductor's face, in up to eight orientations. For each, the learned potential PET-MAD searches where the two crystals end and how their outer atoms lie. Cells are ranked by its interface energy plus its energy for straining 1 nm of the contact. The lowest four, of those within 0.4 J/m² of the lowest, are relaxed in r²SCAN with PAW at 480 eV. Each alternates semiconductor and contact, with no vacuum and two interfaces, which are searched separately. Unless the face is polar, its barrier is the mean of the two. The electrostatic potential in the semiconductor's middle places the bulk's HSE06 band edges against r²SCAN's Fermi level, and the result is the mean over the cells. A cell's k-mesh is shifted to leave out the zone's centre and its other high-symmetry points, so that r²SCAN's narrow gap holds the Fermi level back less. VASP supplied the edges' small steps from the k-mesh to the true extrema, and the valence edge's rise by spin–orbit coupling.", "check_against_measurements": {"summary": "This method failed its comparison with measurements on such contacts. Against published electron barriers of 28 contacts on ZnO and β-Ga₂O₃, it was 0.57 eV off (root mean square), and 0.28 eV too low on average. The difference between two contacts was 0.75 eV off, which is worse than the 0.25 eV of predicting none, as it makes barriers vary with the metal far more than measured ones do. Compounds and interface energies are unchecked. That comparison came before the search was made to favour stoichiometric faces, and a rerun of most of its cases was still worse than predicting none. The calculated gaps of ZnO and β-Ga₂O₃ are only 2.50 and 4.19 eV, against a measured 3.35 (as quoted in Allen's thesis, University of Canterbury, 2008) and 4.88 (as quoted by Mock et al., Physical Review B 96, 245205, 2017), so hole barriers are probably too low. So these values are this method's, and aren't known to be a real contact's.", "properties": {}}, "no_result": "1 of its 1 cells gave no result, as their electrons didn't reach self-consistency, their distances or energies were impossible, or their runs were lost.", "run_times": ["structure search with the learned potential PET-MAD (232 atoms): 979 s on 16 vCPUs (Intel Xeon).", "r²SCAN relaxation in our DFT code (232 atoms): 9,205 s on 16 vCPUs (Intel Xeon).", "a step, with no result: 8,085 s on 60 vCPUs (AMD EPYC)."]}